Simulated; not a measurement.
{"formula": "Zr3ON", "space_group": "R-3", "property": "band gap", "method": {"name": "HSE06, without phonons or spin–orbit coupling", "program": "dft", "known_error": "In our tests HSE06 closed several narrow gaps, of up to 0.3 eV, and an optical one of 0.75 eV. A zero can also be false where the real crystal has a lower symmetry."}, "notes": ["The calculation keeps the crystal's symmetry, so it could miss a gap that needs orbitals or charges to order, or atoms to pair."], "values": {"band_gap_eV": 0.0}, "structure": {"cell": {"a": 5.642, "c": 15.699}, "sites": [["Zr", "18f", 0.0034, 0.3406, 0.4183], ["O", "6c", 0, 0, 0.3386], ["N", "6c", 0, 0, 0.1629]], "relaxed_in": "r²SCAN", "starting_structure": "a calculated one from the Alexandria database"}, "ground_state": {"method": "r²SCAN", "program": "dft", "energy_above_hull_meV_per_atom": 38, "band_gap_eV": 0.0, "magnetic_order": "none"}, "run_times": {"this_property": ["HSE06 single point with band energies (10 atoms, 100 k-points, bands at 8 k-points): 2.5 min on 16 vCPUs (AMD EPYC)."]}}